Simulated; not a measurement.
{"formula": "Zr3Ge", "space_group": "P4_2/n", "property": "dilute substitutional solute", "of": {"solute": "Sb"}, "method": {"name": "r²SCAN supercell, relaxed in a fixed cell and corrected for its strain", "program": "dft", "known_error": "In pure non-magnetic metals, plain r²SCAN missed 22 measured heats of solution by 0.13 eV on average and up to 0.5, 32 changes of volume by 0.6 Å³ and up to 3.8, with transition metals' the worst, and 18 bindings with a vacancy by 0.07 eV and up to 0.2, and all three heats at saturation were 0.3 to 0.7 eV too high; no compound was checked."}, "notes": ["One atom of Sb took the place of one of Ge or Zr in a supercell of 64 atoms that repeats every 11.0 Å, and the atoms were relaxed in the fixed cell. Each of four unlike sites was calculated.", "An element's sites are numbered in the order in which the structure lists them."], "values": {"replaces": "Ge", "heat_of_solution_from_its_element_eV": -2.23, "chemical_potential_of_the_replaced_atom_for_that_heat_from_its_element_eV": -2.42, "heat_of_solution_at_saturation_eV": 0.15, "change_of_volume_Å3_per_solute_atom": 8.5}, "structure": {"origin_choice": 2, "cell": {"a": 11.108, "c": 5.475}, "sites": [["Zr", "8g", 0.0342, 0.5701, 0.2425], ["Zr", "8g", 0.1106, 0.2229, 0.0287], ["Zr", "8g", 0.1434, 0.6682, 0.7174], ["Ge", "8g", 0.0454, 0.2083, 0.5371]], "relaxed_in": "r²SCAN", "starting_structure": "a calculated one from the Materials Project"}, "ground_state": {"method": "r²SCAN", "program": "dft", "energy_above_hull_meV_per_atom": 8, "magnetic_order": "none"}, "notes_on_the_results": {"notes": ["Its heat of solution on Ge is −2.23 eV, counted from rhombohedral Sb (space group R-3m), so dissolving it gives off heat. That is for the growth of the host that favours the solute most, with a chemical potential, counted from the element at 0 K, of −2.42 eV for Ge, in equilibrium with elemental Zr and solid Zr₂Ge (structure by analogy). The heat would be −0.15 eV on Zr1, −0.10 eV on Zr3 and 1.20 eV on Zr2, in the growth that favours each. At saturation the heat on Ge is 0.15 eV, with chemical potentials, counted from the elements at 0 K, of −2.38 eV for Sb and −2.42 eV for Ge, in equilibrium with solid Zr₂Ge (structure by analogy) and solid Zr₆GeSb₂ (structure by analogy). That heat depends on how stable solid Zr₂Ge and solid Zr₆GeSb₂ really are, for which only a predicted structure was used. The higher the heat at saturation, the less dissolves.", "With the Sb on Ge, relaxing moves the nearest atoms: 9 Zr by 0.08 Å outwards on average. The Sb ends 0.02 Å off the site, and as nearest neighbours has 9 Zr at 2.86 to 3.00 Å. By the cell's stress and the host's bulk modulus, each atom of Sb would swell the crystal by 8.5 Å³, or 40% of a mean atom's volume. For the fixed cell's strain, 0.01 eV has been taken off its energy there. This state has no moments, and no run started with one on the solute.", "On Zr1 the Sb would change the volume by −0.4 Å³, and has 3 Ge at 2.89 to 3.37 Å and 10 Zr at 3.02 to 3.51 Å. On Zr3 it would change the volume by −0.5 Å³, and has 10 Zr at 2.94 to 3.53 Å and 2 Ge at 2.95 to 3.18 Å. On Zr2 it would change the volume by +3.3 Å³, and has 4 Ge at 2.85 to 3.26 Å and 8 Zr at 2.94 to 3.37 Å.", "No site between the atoms was calculated. Each cell was relaxed again after the Sb had been pushed 0.3 Å off its place, so that no symmetry could hold it. That gained no more than 0.02 eV. A lower form may still have been missed. Zero-point motion and the entropy of vibrations are left out."]}, "run_times": {"this_property": ["Choice of a supercell: 3 s on 16 vCPUs (Intel Xeon).", "r²SCAN single point (32 atoms, 216 k-points): 95 s on 4 vCPUs (Intel Xeon 6975P-C).", "r²SCAN single point, 10 runs: from 29 s (32 atoms, 216 k-points) to 18 min (64 atoms, 3×3×3 k-mesh, spin-polarised) on 16 vCPUs (AMD EPYC), summing to 67 min.", "r²SCAN relaxation in a fixed cell, 12 runs (64 atoms, 3×3×3 k-mesh): from 1.9 min (4 steps) to 3.5 min (6 steps) on 16 vCPUs (AMD EPYC), summing to 31 min.", "Together these used 26 vCPU-hours.", "Its runs, timed or not, include those on the perfect crystal, but not any shared ones behind its elements' energies and its competing phases."]}}